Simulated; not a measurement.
{"series": "Responses to fields and strains: HfO2 with 4 X on cation sites and 2 Mo on cation sites, in a cell of 32 formula units, stress-free", "what_changes": "the element X", "about": "These values are gathered from the members' own records, and the series may have further members that aren't given here. A pair of members is compared in the methods that have both. The methods disagree on it if two put it in opposite orders, each by more than any stated margin, and it's otherwise too close to tell if one is within that margin. Signs are counted likewise. A percentage is null where the mean size is within the margin. Agreement between methods doesn't show that they're right.", "quantities": [{"quantity": "the polar phase's mean static permittivity", "methods_and_checks": ["DFT, for one domain at 0 K, from structures that the learned potential PET-MAD proposed. Each functional has its own relaxations. Against measurements, the static permittivity of stress-free cells in r²SCAN+rVV10 had errors of −31 to +145% (8 values) in HfO2 and its alloys and −11 to +27% (6 values) in ZrO2 and its alloys."], "members": [{"member": "Al", "r²SCAN+rVV10": 24.2, "r²SCAN": 26.0, "PBEsol": 25.5, "LDA": 23.9}, {"member": "Sc", "r²SCAN+rVV10": 22.7, "r²SCAN": 23.5, "PBEsol": 24.3, "LDA": 22.9, "HSE06": 22.9}, {"member": "Y", "r²SCAN+rVV10": 22.9, "r²SCAN": 23.7, "PBEsol": 24.4, "LDA": 23.1, "HSE06": 23.0}, {"member": "La", "r²SCAN+rVV10": 25.5, "r²SCAN": 26.7, "PBEsol": 26.9, "LDA": 25.7, "HSE06": 27.0}], "agreement": {"margin": 0.3, "all methods": {"on_each_member's_sign": {"agree": 4, "disagree": 0}, "on_each_pair's_order": {"agree": 5, "disagree": 0, "too_close_to_tell": 1}}, "r²SCAN against r²SCAN+rVV10": {"on_each_member's_sign": {"agree": 4, "disagree": 0}, "on_each_pair's_order": {"agree": 5, "disagree": 0, "too_close_to_tell": 1}, "mean_difference": 1.15, "mean_absolute_difference_as_percent_of_the_mean_size": 4.8, "mean_absolute_difference_in_changes_between_members_as_percent_of_their_mean_size": 35.1}, "PBEsol against r²SCAN+rVV10": {"on_each_member's_sign": {"agree": 4, "disagree": 0}, "on_each_pair's_order": {"agree": 5, "disagree": 0, "too_close_to_tell": 1}, "mean_difference": 1.45, "mean_absolute_difference_as_percent_of_the_mean_size": 6.1, "mean_absolute_difference_in_changes_between_members_as_percent_of_their_mean_size": 10.3}, "LDA against r²SCAN+rVV10": {"on_each_member's_sign": {"agree": 4, "disagree": 0}, "on_each_pair's_order": {"agree": 5, "disagree": 0, "too_close_to_tell": 1}, "mean_difference": 0.075, "mean_absolute_difference_as_percent_of_the_mean_size": 0.9, "mean_absolute_difference_in_changes_between_members_as_percent_of_their_mean_size": 15.5}, "HSE06 against r²SCAN+rVV10": {"on_each_member's_sign": {"agree": 3, "disagree": 0}, "on_each_pair's_order": {"agree": 2, "disagree": 0, "too_close_to_tell": 1}, "mean_difference": 0.6, "mean_absolute_difference_as_percent_of_the_mean_size": 2.5, "mean_absolute_difference_in_changes_between_members_as_percent_of_their_mean_size": 50.0}}}, {"quantity": "the polar phase's e33, in C/m²", "methods_and_checks": ["DFT, for one domain at 0 K, from structures that the learned potential PET-MAD proposed. Each functional has its own relaxations. Signs are for an axis along the polarisation, as counted from the fluorite structure. This quantity wasn't checked against measurements in HfO2 or ZrO2."], "members": [{"member": "Al", "r²SCAN+rVV10": -1.93, "r²SCAN": -2.15, "PBEsol": -1.87, "LDA": -2.07}, {"member": "Sc", "r²SCAN+rVV10": -1.62, "r²SCAN": -1.6, "PBEsol": -1.57, "LDA": -1.65, "HSE06": -1.75}, {"member": "Y", "r²SCAN+rVV10": -1.67, "r²SCAN": -1.6, "PBEsol": -1.59, "LDA": -1.71, "HSE06": -1.65}, {"member": "La", "r²SCAN+rVV10": -1.78, "r²SCAN": -1.76, "PBEsol": -1.63, "LDA": -1.77, "HSE06": -2.36}], "agreement": {"margin": 0.015, "all methods": {"on_each_member's_sign": {"agree": 4, "disagree": 0}, "on_each_pair's_order": {"agree": 5, "disagree": 1}}, "r²SCAN against r²SCAN+rVV10": {"on_each_member's_sign": {"agree": 4, "disagree": 0}, "on_each_pair's_order": {"agree": 5, "disagree": 0, "too_close_to_tell": 1}, "mean_difference": -0.0275, "mean_absolute_difference_as_percent_of_the_mean_size": 4.7, "mean_absolute_difference_in_changes_between_members_as_percent_of_their_mean_size": 83.7}, "PBEsol against r²SCAN+rVV10": {"on_each_member's_sign": {"agree": 4, "disagree": 0}, "on_each_pair's_order": {"agree": 6, "disagree": 0}, "mean_difference": 0.085, "mean_absolute_difference_as_percent_of_the_mean_size": 4.9, "mean_absolute_difference_in_changes_between_members_as_percent_of_their_mean_size": 30.8}, "LDA against r²SCAN+rVV10": {"on_each_member's_sign": {"agree": 4, "disagree": 0}, "on_each_pair's_order": {"agree": 6, "disagree": 0}, "mean_difference": -0.05, "mean_absolute_difference_as_percent_of_the_mean_size": 3.1, "mean_absolute_difference_in_changes_between_members_as_percent_of_their_mean_size": 44.2}, "HSE06 against r²SCAN+rVV10": {"on_each_member's_sign": {"agree": 3, "disagree": 0}, "on_each_pair's_order": {"agree": 2, "disagree": 1}, "mean_difference": -0.23, "mean_absolute_difference_as_percent_of_the_mean_size": 14.4, "mean_absolute_difference_in_changes_between_members_as_percent_of_their_mean_size": 375.0}}}, {"quantity": "the polar phase's d33 with its plane clamped, in pm/V", "methods_and_checks": ["DFT, for one domain at 0 K, from structures that the learned potential PET-MAD proposed. Each functional has its own relaxations. Signs are for an axis along the polarisation, as counted from the fluorite structure. This quantity wasn't checked against measurements in HfO2 or ZrO2."], "members": [{"member": "Al", "note": "Its own record lists a doubt. The polar phase's softest strain has a modulus of 48 GPa in r²SCAN+rVV10, 30 GPa in r²SCAN, 43 GPa in PBEsol and 61 GPa in LDA, so the constants d that involve it are uncertain.", "r²SCAN+rVV10": -5.36, "r²SCAN": -6.13, "PBEsol": -5.58, "LDA": -5.81}, {"member": "Sc", "r²SCAN+rVV10": -4.25, "r²SCAN": -4.22, "PBEsol": -4.31, "LDA": -4.32, "HSE06": -4.71}, {"member": "Y", "r²SCAN+rVV10": -4.64, "r²SCAN": -4.48, "PBEsol": -4.58, "LDA": -4.73, "HSE06": -4.65}, {"member": "La", "note": "Its own record lists a doubt. The polar phase's softest strain has a modulus of 62 GPa in r²SCAN+rVV10, 50 GPa in r²SCAN, 57 GPa in PBEsol, 65 GPa in LDA and 11 GPa in HSE06, so the constants d that involve it are uncertain.", "r²SCAN+rVV10": -5.43, "r²SCAN": -5.55, "PBEsol": -5.09, "LDA": -5.29, "HSE06": -9.66}], "agreement": {"margin": 0.05, "all methods": {"on_each_member's_sign": {"agree": 4, "disagree": 0}, "on_each_pair's_order": {"agree": 4, "disagree": 2}}, "r²SCAN against r²SCAN+rVV10": {"on_each_member's_sign": {"agree": 4, "disagree": 0}, "on_each_pair's_order": {"agree": 5, "disagree": 1}, "mean_difference": -0.175, "mean_absolute_difference_as_percent_of_the_mean_size": 5.5, "mean_absolute_difference_in_changes_between_members_as_percent_of_their_mean_size": 69.0}, "PBEsol against r²SCAN+rVV10": {"on_each_member's_sign": {"agree": 4, "disagree": 0}, "on_each_pair's_order": {"agree": 5, "disagree": 1}, "mean_difference": 0.03, "mean_absolute_difference_as_percent_of_the_mean_size": 3.5, "mean_absolute_difference_in_changes_between_members_as_percent_of_their_mean_size": 42.3}, "LDA against r²SCAN+rVV10": {"on_each_member's_sign": {"agree": 4, "disagree": 0}, "on_each_pair's_order": {"agree": 5, "disagree": 1}, "mean_difference": -0.118, "mean_absolute_difference_as_percent_of_the_mean_size": 3.8, "mean_absolute_difference_in_changes_between_members_as_percent_of_their_mean_size": 42.0}, "HSE06 against r²SCAN+rVV10": {"on_each_member's_sign": {"agree": 3, "disagree": 0}, "on_each_pair's_order": {"agree": 2, "disagree": 1}, "mean_difference": -1.57, "mean_absolute_difference_as_percent_of_the_mean_size": 32.8, "mean_absolute_difference_in_changes_between_members_as_percent_of_their_mean_size": 357.6}}}, {"quantity": "the tetragonal phase's mean static permittivity", "methods_and_checks": ["DFT, for one domain at 0 K, from structures that the learned potential PET-MAD proposed. Each functional has its own relaxations. Against measurements, the static permittivity of stress-free cells in r²SCAN+rVV10 had errors of −31 to +145% (8 values) in HfO2 and its alloys and −11 to +27% (6 values) in ZrO2 and its alloys."], "members": [{"member": "Al", "note": "In every method the tetragonal cell has distorted with the cell's own period, and only 35 to 50% of the Hf and Zr that could have eight bonds keep them. That can halve its permittivity.", "r²SCAN+rVV10": 28.2, "r²SCAN": 28.6, "PBEsol": 30.4, "LDA": 30.4, "HSE06": 27.4}, {"member": "Sc", "note": "In every method the tetragonal cell has distorted with the cell's own period, and only 42 to 46% of the Hf and Zr that could have eight bonds keep them. That can halve its permittivity.", "r²SCAN+rVV10": 31.7, "r²SCAN": 32.9, "PBEsol": 33.0, "LDA": 31.6, "HSE06": 31.1}, {"member": "Y", "note": "In every method the tetragonal cell has distorted with the cell's own period, and only 38 to 46% of the Hf and Zr that could have eight bonds keep them. That can halve its permittivity.", "r²SCAN+rVV10": 29.1, "r²SCAN": 30.7, "PBEsol": 30.7, "LDA": 28.7, "HSE06": 29.2}, {"member": "La", "note": "In every method the tetragonal cell has distorted with the cell's own period, and only 27 to 38% of the Hf and Zr that could have eight bonds keep them. That can halve its permittivity.", "r²SCAN+rVV10": 33.1, "r²SCAN": 32.7, "PBEsol": 34.4, "LDA": 35.1, "HSE06": 31.2}], "agreement": {"margin": 0.3, "all methods": {"on_each_member's_sign": {"agree": 4, "disagree": 0}, "on_each_pair's_order": {"agree": 4, "disagree": 1, "too_close_to_tell": 1}}, "r²SCAN against r²SCAN+rVV10": {"on_each_member's_sign": {"agree": 4, "disagree": 0}, "on_each_pair's_order": {"agree": 5, "disagree": 0, "too_close_to_tell": 1}, "mean_difference": 0.7, "mean_absolute_difference_as_percent_of_the_mean_size": 2.9, "mean_absolute_difference_in_changes_between_members_as_percent_of_their_mean_size": 39.3}, "PBEsol against r²SCAN+rVV10": {"on_each_member's_sign": {"agree": 4, "disagree": 0}, "on_each_pair's_order": {"agree": 5, "disagree": 0, "too_close_to_tell": 1}, "mean_difference": 1.6, "mean_absolute_difference_as_percent_of_the_mean_size": 5.2, "mean_absolute_difference_in_changes_between_members_as_percent_of_their_mean_size": 17.3}, "LDA against r²SCAN+rVV10": {"on_each_member's_sign": {"agree": 4, "disagree": 0}, "on_each_pair's_order": {"agree": 5, "disagree": 1}, "mean_difference": 0.925, "mean_absolute_difference_as_percent_of_the_mean_size": 3.8, "mean_absolute_difference_in_changes_between_members_as_percent_of_their_mean_size": 57.2}, "HSE06 against r²SCAN+rVV10": {"on_each_member's_sign": {"agree": 4, "disagree": 0}, "on_each_pair's_order": {"agree": 5, "disagree": 0, "too_close_to_tell": 1}, "mean_difference": -0.8, "mean_absolute_difference_as_percent_of_the_mean_size": 2.8, "mean_absolute_difference_in_changes_between_members_as_percent_of_their_mean_size": 35.8}}}, {"quantity": "the monoclinic phase's mean static permittivity", "methods_and_checks": ["DFT, for one domain at 0 K, from structures that the learned potential PET-MAD proposed. Each functional has its own relaxations. Against measurements, the static permittivity of stress-free cells in r²SCAN+rVV10 had errors of −31 to +145% (8 values) in HfO2 and its alloys and −11 to +27% (6 values) in ZrO2 and its alloys."], "members": [{"member": "Al", "r²SCAN+rVV10": 20.5, "r²SCAN": 20.9, "PBEsol": 22.5, "LDA": 21.5, "HSE06": 19.7}, {"member": "Sc", "r²SCAN+rVV10": 18.9, "r²SCAN": 19.4, "PBEsol": 20.0, "LDA": 19.1, "HSE06": 18.8}, {"member": "Y", "r²SCAN+rVV10": 19.0, "r²SCAN": 19.6, "PBEsol": 20.0, "LDA": 19.0, "HSE06": 19.1}, {"member": "La", "note": "In every method the monoclinic cell lies 26 to 38% of the way from the pure phase to the tetragonal phase, so its permittivity can be far from an undistorted one's.", "r²SCAN+rVV10": 28.5, "r²SCAN": 26.2, "PBEsol": 28.1, "LDA": 24.0, "HSE06": 25.1}], "agreement": {"margin": 0.2, "all methods": {"on_each_member's_sign": {"agree": 4, "disagree": 0}, "on_each_pair's_order": {"agree": 5, "disagree": 0, "too_close_to_tell": 1}}, "r²SCAN against r²SCAN+rVV10": {"on_each_member's_sign": {"agree": 4, "disagree": 0}, "on_each_pair's_order": {"agree": 5, "disagree": 0, "too_close_to_tell": 1}, "mean_difference": -0.2, "mean_absolute_difference_as_percent_of_the_mean_size": 4.4, "mean_absolute_difference_in_changes_between_members_as_percent_of_their_mean_size": 29.0}, "PBEsol against r²SCAN+rVV10": {"on_each_member's_sign": {"agree": 4, "disagree": 0}, "on_each_pair's_order": {"agree": 5, "disagree": 0, "too_close_to_tell": 1}, "mean_difference": 0.925, "mean_absolute_difference_as_percent_of_the_mean_size": 5.2, "mean_absolute_difference_in_changes_between_members_as_percent_of_their_mean_size": 24.1}, "LDA against r²SCAN+rVV10": {"on_each_member's_sign": {"agree": 4, "disagree": 0}, "on_each_pair's_order": {"agree": 5, "disagree": 0, "too_close_to_tell": 1}, "mean_difference": -0.825, "mean_absolute_difference_as_percent_of_the_mean_size": 6.6, "mean_absolute_difference_in_changes_between_members_as_percent_of_their_mean_size": 55.1}, "HSE06 against r²SCAN+rVV10": {"on_each_member's_sign": {"agree": 4, "disagree": 0}, "on_each_pair's_order": {"agree": 5, "disagree": 0, "too_close_to_tell": 1}, "mean_difference": -1.05, "mean_absolute_difference_as_percent_of_the_mean_size": 5.1, "mean_absolute_difference_in_changes_between_members_as_percent_of_their_mean_size": 37.0}}}]}